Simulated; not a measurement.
{"property": "adsorption energy", "adsorbate": "Ru(EtCp)2", "adsorbate_name": "bis(ethylcyclopentadienyl)ruthenium", "adsorbate_formula": "C14H18Ru", "surface": "bare cubic TaN(100), distorted", "series": ["Adsorption of compounds of Ru on bare cubic TaN(100), distorted, changing the ligands", "Adsorption of Ru(EtCp)2 on the bare (100) faces of cubic nitrides and carbides, changing the compound"], "definition": "The energy of the slab with one adsorbate, less those of the relaxed clean slab and the free adsorbate, so that a negative one means binding. It has no zero-point, thermal or spin–orbit term.", "method": "Plane-wave PAW DFT, with a dipole correction and Gaussian smearing of 0.2 eV, extrapolated to none. r²SCAN+rVV10 relaxed the slabs at a cutoff of 570 eV with a Γ-centred 3×3 mesh. rev-vdW-DF2 and vdW-DF2 each relaxed the lowest structure and its references again, with no search of its own (so a looser form may be lower in it) and with the slab scaled to its own lattice, at 510 eV (570 for vdW-DF2). The free adsorbate is in a box, at Γ with 0.01 eV of smearing, relaxed from a conformer that the learned potential OrbMol chose. The DFT code's cutoffs are the middle of a smooth edge, and its single points have its search for lower electronic states. The slab's runs have no spin, and that with the adsorbate was tested for a magnetic state.", "slab": "The slab was cut from the bulk crystal, with 3 atomic layers. The lowest is held at the bulk's places. The best arrangements from annealing with the learned potential PET-MAD-S were at most 0.01 eV lower in DFT. Its cell has 48 Ta and 48 N, and one adsorbate on one side, which is 0.65 per nm².", "search": "The learned potential PET-MAD with D3 and another learned potential proposed poses from 240 starts and 48 further moves. DFT took a few steps in 14 trials, and went on to relax 5. The search was for the whole molecule, and didn't look for its reactions, whose products may lie much lower. A further search with PET-MAD, from 80 more starts, let the molecule's ligands slip on its metal, and DFT's trials include its best whole poses. Starts were put in contact, so a barrier may lie between the gas and a structure here.", "known_errors": "Against 5 measured energies of small molecules on RuO₂, IrO₂ and TiN, r²SCAN+rVV10 failed our check. It missed them by 0.47 eV on average (41% of their mean), mostly binding too strongly. The other methods' errors in the energies were 31% in rev-vdW-DF2, 17% in vdW-DF2 and 36% in RPBE. None of those adsorbates had Ru. Against the RPA on its own structures, on Cu, Ru, Mo and TiN, r²SCAN+rVV10 bound molecules more strongly by 0.42 eV on average (44%, in 38 cases), and atoms and radicals by 0.45 eV (12%, in 17). rev-vdW-DF2 did so by 21% and 13%. In 70 random cases, two searches that were at least as thorough as this one differed by over 0.05 eV in five (by up to 1.2 eV, or about 50%), and in a sixth only one of them found a minimum with the molecule whole. So a lower structure is missed in a few per cent or more. In 25 cases, 1.3 to 2 times the area moved the energy by 0.02 eV on average (1%), and 0.19 at most. On ten metallic faces two more held layers moved CO's and O's energies by 0.06 eV on average (2%), and by 0.13 at most. ", "notes": ["A ligand has slipped or loosened, so that 7 of the molecule's 10 Ru–C bonds are still near a normal length.", "Real cubic TaN has vacancies. This perfect, thin slab distorts, which lifts one top N in four and lowers the energy by about 0.17 eV for each top Ta. That pattern is this cell's, not a measured one, and an adsorbate can change it.", "The energies here count from a higher, metastable form."], "doubts": ["Some of these results are doubtful; see the notes after them."], "adsorption_energy_eV": {"r²SCAN+rVV10": -1.35, "rev-vdW-DF2": -0.95, "vdW-DF2": -1.09}, "agreement": "The 3 functionals agree on the sign. They span 0.40 eV, or 30% of r²SCAN+rVV10's value.", "in_r²SCAN+rVV10": {"geometry": {"about": "A bond here is a distance within 0.4 Å of the sum of two covalent radii, or 0.3 Å with H.", "binding": "Its Ru is bonded to 1 Ta of the surface; 2 of its C are each bonded to 1 Ta of the surface. Within the adsorbate 3 Ru–C bonds opened. Within the slab 1 Ta–N bond opened.", "bonds_to_the_surface": {"adsorbate Ru (which had bonds to 10 C) to surface Ta (which had 5 N among its neighbours)": {"ang": [2.28], "bond_index_ICOBI": [1.76]}, "adsorbate C (which had bonds to 2 C, 1 H and 1 Ru) to surface Ta (which had 5 N among its neighbours)": {"ang": [2.27, 2.47], "bond_index_ICOBI": [0.64, 0.33]}}, "height_of_its_lowest_C_over_the_outermost_N_ang": 1.82, "its_most_changed_bonds_free_and_adsorbed_ang": {"Ru–C": [[2.177, 3.773], [2.181, 3.35], [2.188, 3.234], [2.177, 2.501]], "C–C": [[1.427, 1.521], [1.428, 1.517], [1.432, 1.387], [1.428, 1.449]], "C–H": [[1.079, 1.101], [1.094, 1.109], [1.079, 1.092], [1.08, 1.093]]}, "largest_move_in_the_slab_but_for_H_ang": {"Ta": 0.73}, "shortest_distance_to_its_periodic_images_ang": 3.23}, "parts_of_the_energy_eV": {"straining_the_slab": 2.36, "straining_the_adsorbate": 6.0, "between_its_periodic_images_without_the_slab": -0.03, "joining_the_two_in_those_shapes": -9.68}, "rVV10's_term_within_the_whole_eV": -1.08, "bader_charges_e": {"net_on_the_adsorbate's_atoms": -1.18, "at_its_closest_bonds_before_and_after": {"adsorbate Ru (which had bonds to 10 C)": [0.66, 0.09], "adsorbate C (which had bonds to 2 C, 1 H and 1 Ru)": [-0.11, -0.32], "surface Ta (which had 5 N among its neighbours)": [1.81, 1.95]}}, "dipole_of_the_free_adsorbate_debye": 0.55, "work_function_clean_and_covered_eV": [3.35, 3.18], "d_band_centre_of_the_clean_site_from_the_fermi_level_eV": {"Ta": 0.54}, "other_relaxed_structures": [{"binding": "Its H is near enough to the surface's Ta for a long or partial bond.", "closest_bonds": ["adsorbate H (which had bonds to 1 C) to surface Ta (which had 5 N among its neighbours), 2.38 Å"], "energy_from_the_same_zero_eV": -1.18}, {"binding": "1 of its C is bonded to 1 Ta of the surface.", "closest_bonds": ["adsorbate C (which had bonds to 2 C, 1 H and 1 Ru) to surface Ta (which had 5 N among its neighbours), 2.71 Å"], "energy_from_the_same_zero_eV": -1.04}], "structure": {"about": "In Å, from the slab's nearest atom, with z along the outward normal.", "cell_ang": [[12.409, 0.0, 0.0], [0.0, 12.409, 0.0], [0.0, 0.0, 29.0]], "adsorbate": ["Ru 0.84 -3.34 2.71", "C 0.23 -5.49 2.92", "C 1.48 -5.48 3.60", "C 2.68 -6.30 3.25", "C 2.50 -7.79 3.50", "C 1.31 -4.68 4.76", "C -0.01 -4.18 4.79", "C -0.70 -4.67 3.64", "H -0.06 -6.25 2.19", "H 2.91 -6.14 2.18", "H 3.56 -5.92 3.77", "H 2.32 -7.98 4.56", "H 3.39 -8.34 3.19", "H 1.65 -8.18 2.94", "H 2.09 -4.45 5.47", "H -0.42 -3.51 5.52", "H -1.75 -4.55 3.42", "C 1.77 -1.60 3.61", "C 2.78 -0.77 3.04", "C 4.22 -0.80 3.41", "C 4.45 -0.74 4.92", "C 2.18 0.15 2.18", "C 0.68 -0.04 2.17", "C 0.46 -1.21 3.11", "H 1.94 -2.05 4.59", "H 4.67 -1.71 3.01", "H 4.73 0.04 2.92", "H 4.04 -1.62 5.42", "H 3.98 0.14 5.36", "H 5.52 -0.71 5.14", "H 2.64 1.14 2.07", "H 0.17 0.85 2.58", "H -0.41 -1.17 3.75"], "nearest_atoms_of_the_slab": ["Ta 0.00 0.00 0.00", "Ta 0.21 -3.11 0.52", "Ta 3.27 -6.25 -0.14", "Ta -0.05 -6.22 -0.17", "N 1.58 1.67 -0.08", "Ta 3.15 0.04 -0.09", "N 4.64 -1.54 0.31", "N 4.72 1.59 0.22", "N -1.58 -7.72 0.30", "N 4.69 -7.73 0.59", "N 1.58 -1.57 -0.11", "N -1.47 1.60 0.33", "N -1.42 -4.59 0.18", "N 1.57 -7.72 0.03", "N 1.59 -4.68 -0.11", "N 4.75 -4.63 0.24", "Ta 3.25 3.23 -0.14", "N -1.48 -1.57 0.12", "Ta 6.13 -0.06 -0.13", "Ta -0.07 3.17 -0.14", "Ta 3.20 -3.12 -0.08", "Ta 6.18 -2.99 -0.13", "Ta -2.98 -6.13 -0.18", "N 0.04 -3.20 -2.23"]}}, "as_the_other_functionals_relaxed_it": {"rev-vdW-DF2": {"lattice_longer_by_percent": 0.4, "bond_from_its_Ru_to_Ta_ang": 2.31}, "vdW-DF2": {"lattice_longer_by_percent": 2.9, "bond_from_its_Ru_to_Ta_ang": 2.31, "note": "Relaxed again without the adsorbate, its slab ended 0.04 eV below its first form in this functional, and its energies count from that lower one."}}, "orbital_levels_from_the_vacuum_eV": {"about": "An empty level within 1.2 eV of the vacuum is left out.", "r²SCAN+rVV10": {"free_adsorbate": {"highest_filled": -4.68}}}, "notes_on_the_results": {"doubts": ["With the adsorbate, r²SCAN+rVV10 has a magnetic state about 0.04 eV lower, which wasn't taken.", "It counts as whole, but has 3 Ru–C bonds stretched by over 18%, and so has gone part of the way to a reaction."]}, "runs_below": "They are those on the slab with its adsorbate, and any that ran out of memory. The references' had like inputs, and are left out with their warnings. The first steps were stopped after six on purpose, which the DFT code can call a failure.", "run_times": ["run in the DFT code that needed more memory, 5 runs: 72 to 265 s each on 8 vCPUs (AMD EPYC, Intel Xeon).", "relaxations with a learned potential, and not DFT (129 atoms): 67 s on one shared H100.", "search for poses with the learned potential PET-MAD-S 1.6.0 and D3, 2 runs (129 atoms): 1,630 to 2,034 s each on 16 vCPUs (AMD EPYC).", "r²SCAN+rVV10 first steps from several poses in the DFT code, 4 runs (129 atoms): 1,427 to 3,298 s each on 16 vCPUs (AMD EPYC).", "r²SCAN+rVV10 relaxation, 6 runs (129 atoms): 1,525 to 3,602 s each on 16 vCPUs (AMD EPYC, Intel Xeon).", "r²SCAN+rVV10 single point (129 atoms): 5,478 s on 32 vCPUs (AMD EPYC).", "r²SCAN+rVV10 single point, 2 runs (129 atoms): 742 to 912 s each on 16 vCPUs (AMD EPYC, Intel Xeon).", "run in the DFT code that needed more memory: 624 s on 16 vCPUs (AMD EPYC).", "rev-vdW-DF2 relaxation (129 atoms): 1,254 s on 16 vCPUs (Intel Xeon).", "rev-vdW-DF2 single point (129 atoms): 231 s on 16 vCPUs (Intel Xeon).", "vdW-DF2 relaxation, 2 runs (129 atoms): 385 to 6,193 s each on 16 vCPUs (Intel Xeon).", "vdW-DF2 single point (129 atoms): 243 s on 16 vCPUs (Intel Xeon)."]}